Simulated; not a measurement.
{"formula": "ZnCo3O7", "space_group": "R-3", "property": "electric field gradients and quadrupole couplings", "method": {"name": "r²SCAN+U (U = 2.3 eV on Co)", "program": "dft", "known_error": "In our tests on 74 crystals, none a known magnet or with a U, 83 quadrupole couplings lay typically 10% from the measured ones, but small ones can be far off, and in four salts with nearly degenerate d orbitals Fe's Mössbauer splittings were mostly 1.6 to 3 times too large."}, "notes": ["The gradients are for atoms at rest. Vzz is the tensor's principal value of largest size. A coupling is the size of eQVzz/h, for the isotope's tabulated quadrupole moment Q (Stone, IAEA, INDC(NDS)-0833, 2021). A site's number counts its element's sites in the structure's order.", "The remaining notes are on the crystal's structure and ground state.", "In our tests on oxides, the gap in r²SCAN with a U missed measured ones by 0.5 eV on average, and was about as often too wide as too narrow.", "r²SCAN+U can choose the wrong magnetic order, or give one to a crystal that really has none."], "caution": "The crystal's structure or ground state is in some doubt; see the notes after the results.", "structure": {"cell": {"a": 7.416, "c": 14.065}, "sites": [["Zn", "6c", 0, 0, 0.1285], ["Co", "18f", 0.0469, 0.242, 0.664], ["O", "6c", 0, 0, 0.2673], ["O", "18f", 0.0493, 0.2398, 0.4009], ["O", "18f", 0.0554, 0.2615, 0.9288]], "relaxed_in": "r²SCAN+U (U = 2.3 eV on Co)", "starting_structure": "a guess, made by putting other elements into another crystal's structure, and relaxing or resizing it with learned potentials"}, "values": {"sites": {"Zn": {"Vzz_1e21_V_per_m2": -1.95, "asymmetry": 0.27, "isotope": "67Zn", "quadrupole_coupling_size_MHz": 5.75, "highest_NQR_line_MHz": 1.7}, "Co": {"Vzz_1e21_V_per_m2": -16.4, "asymmetry": 0.2, "Vzz_axis": "towards a neighbouring O", "isotope": "59Co", "quadrupole_coupling_size_MHz": 167, "highest_NQR_line_MHz": 35.6}, "O1": {"Vzz_1e21_V_per_m2": 1.16, "asymmetry": 0.14, "isotope": "17O", "quadrupole_coupling_size_MHz": 0.72, "highest_NQR_line_MHz": 0.215}, "O2": {"Vzz_1e21_V_per_m2": -3.64, "asymmetry": 0.57, "isotope": "17O", "quadrupole_coupling_size_MHz": 2.25, "highest_NQR_line_MHz": 0.639}, "O3": {"Vzz_1e21_V_per_m2": -8.67, "asymmetry": 0.29, "isotope": "17O", "quadrupole_coupling_size_MHz": 5.37, "highest_NQR_line_MHz": 1.59}}}, "ground_state": {"method": "r²SCAN+U", "program": "dft", "energy_above_hull_meV_per_atom": 168, "magnetic_order": "antiferromagnetic"}, "notes_on_the_results": {"notes": ["By Löwdin's projections, Co's d orbitals hold 7.08 electrons, and dxy + dx²−y² − (dxz + dyz)/2 − dz² is −0.52, with z along the axis of Vzz. These counts move charge from anions to cations, so they compare only between sites with like neighbours, and to about 0.03 electron. A positive imbalance makes Vzz more positive, but uneven p orbitals, which aren't counted, often outweigh it.", "The gradients are those of the magnetic state, whose order, uneven filling of the orbitals or slight distortion can give a site a gradient or an asymmetry that the structure's symmetry forbids. Where it makes a site's atoms differ, the largest is given. Vzz runs from −8.67 to −8.31 at O3. An NQR line leaves out the hyperfine field of that order, which would split it.", "The remaining notes are on the crystal's structure and ground state.", "In its magnetic order, a distortion strains the crystal by up to 0.3% and shifts atoms by up to 0.02 Å, which is averaged out in the structure that is given.", "The electrons with a U may settle in several states, and this is the lowest that a search found in this cell."]}, "run_times": {"this_property": ["r²SCAN+U single point with electric field gradients (22 atoms, 175 k-points, spin-polarised): 2.5 min on 16 vCPUs (AMD EPYC).", "r²SCAN+U single point (22 atoms, 175 k-points, spin-polarised): 3.1 min on 16 vCPUs (AMD EPYC).", "Together these used 89 vCPU-minutes."]}}